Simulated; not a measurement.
{"formula": "AgZnIn2", "space_group": "R-3m", "property": "relaxed structure and formation energy", "method": {"name": "r²SCAN", "program": "dft", "known_error": "On alloys and other crystals with few anions or none in our tests, it missed measured formation enthalpies by 0.05 eV per atom and volumes by 1.5% on average. Its competing phases and elements may have used any of our builds. Put on one zero, their energies agreed within 0.13 meV per atom in nine of ten, but about one magnetic run in fifty ended in another state."}, "notes": ["A learned potential took the relaxation's first steps, and DFT finished it. No distortion of lower symmetry was looked for, except any that an order of spins or orbitals brings, so the crystal may be unstable against one.", "The hull is built from a list of measured and predicted phases of these elements, in the same method. Most of those were relaxed by a learned potential and then loosely by DFT, which in a few left the potential's cell as it was.", "In our tests the cohesive energies of 22 transition metals missed by 0.4 eV per atom on average, and a compound carries its elements' errors in proportion.", "The states at the Fermi level are averaged over about 0.1 eV.", "The formation energy is relative to fcc Ag, hcp Zn and tetragonal In.", "Our list of phases has no other structure of this formula, so none was compared."], "structure": {"cell": {"a": 3.285, "c": 26.438}, "sites": [["Ag", "3a", 0, 0, 0], ["Zn", "3b", 0, 0, 0.5], ["In", "6c", 0, 0, 0.2488]], "relaxed_in": "r²SCAN", "before_relaxation": {"source": "a calculated one from the Alexandria database", "space_group": "R-3m", "cell": {"a": 3.343, "c": 26.544}, "sites": [["Ag", "3a", 0, 0, 0], ["Zn", "3b", 0, 0, 0.5], ["In", "6c", 0, 0, 0.2489]]}}, "values": {"formation_energy_eV_per_atom": 0.048, "energy_above_hull_meV_per_atom": 98, "cohesive_energy_eV_per_atom": 2.24, "band_gap_eV": 0.0, "states_at_fermi_level_per_eV_per_atom": 0.29, "unenhanced_sommerfeld_coefficient_mJ_per_K2_per_mol_of_atoms": 0.69, "density_g_per_cm3": 8.12, "volume_Å3_per_atom": 20.59, "magnetic_order": "none", "dimensions_of_bonding": 3, "is_polar": false, "nearest_neighbours_Å": {"Zn–In": 2.88, "Ag–In": 2.93}, "neighbours": {"Ag": "6 In at 2.93 Å and 6 Ag at 3.29 Å [cuboctahedron]", "Zn": "6 In at 2.88 Å and 6 Zn at 3.29 Å [cuboctahedron]", "In": "3 Zn at 2.88 Å, 3 Ag at 2.93 Å and 6 In at 3.29 Å [cuboctahedron]"}, "lowest_mixture_of_other_formulas": [{"formula": "Ag3ZnIn8", "space_group": "Pm-3m", "share_of_atoms": 0.5, "formation_energy_eV_per_atom": -0.052, "structure_is_by_analogy": true}, {"formula": "AgIn2", "space_group": "Fm-3m", "share_of_atoms": 0.25, "formation_energy_eV_per_atom": -0.066, "structure_is_by_analogy": true}, {"formula": "AgZn5", "space_group": "P-62m", "share_of_atoms": 0.25, "formation_energy_eV_per_atom": -0.032, "structure_is_from": "OQMD"}], "energy_above_that_mixture_meV_per_atom": 98}, "notes_on_the_results": {"notes": ["The AgIn₂ in the mixture lies 19 meV per atom below a measured form, which is in space group I4/mcm (COD 1509415).", "No lower state came from starting with parallel spins."]}, "run_times": {"relaxation_and_ground_state": ["The learned potential PET-MAD, first guess at the structure, which DFT may not use (4 atoms): 13 s on 4 vCPUs (AMD EPYC).", "r²SCAN single point, 4 runs (4 atoms): from 5 s (432 k-points, light settings) to 11 s (121 k-points, spin-polarised) on 4 vCPUs (Intel Xeon), summing to 30 s.", "r²SCAN relaxation (4 atoms, 578 k-points, 6 steps): 13 s on 4 vCPUs (Intel Xeon).", "r²SCAN relaxation (4 atoms, 2,646 k-points, 5 steps): 18 s on 16 vCPUs (Intel Xeon).", "r²SCAN single point with band energies (4 atoms, 675 k-points, bands at 276 k-points): 11 s on 4 vCPUs (Intel Xeon).", "Together these used 9.3 vCPU-minutes."]}}